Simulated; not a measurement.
{"formula": "HoIrIn", "space_group": "P-62m", "property": "electric field gradients and quadrupole couplings", "method": {"name": "r²SCAN", "program": "our DFT code", "known_error": "These runs use's own PAW data, which differ from the ground state's."}, "notes": ["The gradients are for atoms at rest. Vzz is the tensor's principal value of largest size. A coupling is the size of eQVzz/h, for the isotope's tabulated quadrupole moment Q (Stone, IAEA, INDC(NDS)-0833, 2021). A site's number counts its element's sites in the structure's order.", "Spin–orbit coupling is left out, which can move the gradients at and beside Ir and In. In our tests it moved some heavy elements' by next to nothing, and Bi's in Bi₂Se₃ by over half.", "In our tests on five metals of lanthanides with 4f in the core, each relaxed in both codes, our DFT code's and VASP's gradients at atoms other than the lanthanide and Pt differed by up to a quarter, and small ones and their asymmetries by more.", "Any hyperfine field from the 4f moments of Ho is left out.", "The remaining notes are on the crystal's structure and ground state.", "Ho is calculated as trivalent, with its 4f electrons held in the core, so their moment and levels are left out. Its PAW file is pslibrary's, regenerated with an added f projector that was set by agreement with VASP.", "The ground state's values with spin–orbit coupling are our DFT code's without it, plus the changes that VASP finds in r²SCAN, since our DFT code can't add it with our PAW files that hold 4f electrons in the core."], "caution": "Some of these results are doubtful; see the notes after them.", "structure": {"cell": {"a": 7.432, "c": 3.932}, "sites": [["Ho", "3f", 0.4057, 0, 0], ["Ir", "1a", 0, 0, 0], ["Ir", "2d", "1/3", "2/3", 0.5], ["In", "3g", 0.7432, 0, 0.5]], "relaxed_in": "r²SCAN", "starting_structure": "a calculated one from the Materials Project"}, "values": {"sites": {"Ho": {"Vzz_1e21_V_per_m2": null}, "Ir1": {"Vzz_1e21_V_per_m2": 16.9, "asymmetry": 0.0, "Vzz_axis": "along c", "isotope": "191Ir", "quadrupole_coupling_size_MHz": 334, "highest_NQR_line_MHz": 167}, "Ir2": {"Vzz_1e21_V_per_m2": 26.3, "asymmetry": 0.0, "Vzz_axis": "along c", "isotope": "191Ir", "quadrupole_coupling_size_MHz": 519, "highest_NQR_line_MHz": 259}, "In": {"Vzz_1e21_V_per_m2": -3.34, "asymmetry": 0.82, "isotope": "115In", "quadrupole_coupling_size_MHz": 62.3, "highest_NQR_line_MHz": 9.8}}}, "ground_state": {"method": "r²SCAN", "program": "our DFT code", "energy_above_hull_meV_per_atom": 0, "magnetic_order_without_4f_moments": "none"}, "notes_on_the_results": {"notes": ["In 10²¹ V/m², Vzz comes out as −5.32 (asymmetry 0.45) at Ho. That isn't given as a value, since the 4f electrons are frozen as a round shell, which leaves out their own gradient.", "By Löwdin's projections in our DFT code, Ir1's d orbitals hold 8.22 electrons, and dxy + dx²−y² − (dxz + dyz)/2 − dz² is +0.05, with z along the axis of Vzz; Ir2's d orbitals hold 8.23 electrons, and dxy + dx²−y² − (dxz + dyz)/2 − dz² is −0.05, with z along the axis of Vzz. These counts move charge from anions to cations, so they compare only between sites with like neighbours, and to about 0.03 electron. A positive imbalance makes Vzz more positive, but uneven p orbitals, which aren't counted, often outweigh it.", "The gradient at Ir1 and Ir2 is less sure than the known error says.", "At In, a coarser mesh of k-points may change the gradient by up to a quarter, or by 0.04 × 10²¹ V/m² where it is small.", "Where the asymmetry is near 1, Vzz's sign and axis say little."]}, "run_times": {"this_property": ["Our DFT code, r²SCAN single point with electric field gradients (9 atoms, 2,541 k-points): 2.9 min on 4 vCPUs (Intel Xeon).", "Our DFT code, r²SCAN single point with electric field gradients on a coarser k-mesh as a check (9 atoms, 1,296 k-points): 87 s on 4 vCPUs (Intel Xeon).", "Our DFT code, r²SCAN single point (9 atoms, 637 k-points): 36 s on 4 vCPUs (AMD EPYC).", "Together these used 20 vCPU-minutes."]}}